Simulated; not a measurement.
{"formula": "Cu3Sn", "space_group": "P6_3/mmc", "property": "dilute substitutional solute", "of": {"solute": "Ir"}, "method": {"name": "r²SCAN supercell, relaxed in a fixed cell and corrected for its strain", "program": "dft", "known_error": "In pure non-magnetic metals, plain r²SCAN missed 22 measured heats of solution by 0.13 eV on average and up to 0.5, 32 changes of volume by 0.6 Å³ and up to 3.8, with transition metals' the worst, and 18 bindings with a vacancy by 0.07 eV and up to 0.2, and all three heats at saturation were 0.3 to 0.7 eV too high; no compound was checked."}, "notes": ["One atom of Ir took the place of one of Cu or Sn in a supercell of 48 atoms that repeats every 9.5 Å, and the atoms were relaxed in the fixed cell. Each of two unlike sites was calculated.", "The values leave out spin–orbit coupling.", "The remaining notes are on the crystal's structure and ground state.", "r²SCAN puts grey tin, the reference for Sn, about 0.1 eV per atom too far below white tin, the metal (against the real difference in Mehl et al., arXiv:2010.07168). So a metal's formation energy can be about 0.1 eV too high for each Sn atom, as our fit to measured intermetallics also finds, with a wide scatter. That changes its energy above the hull only where elemental Sn is a competing phase."], "values": {"replaces": "Cu", "heat_of_solution_from_its_element_eV": -0.09, "chemical_potential_of_the_replaced_atom_for_that_heat_from_its_element_eV": 0.0, "heat_of_solution_at_saturation_eV": 0.81, "change_of_volume_Å3_per_solute_atom": 2.6}, "structure": {"cell": {"a": 5.512, "c": 4.27}, "sites": [["Cu", "6h", 0.8446, 0.6892, 0.25], ["Sn", "2c", "1/3", "2/3", 0.25]], "relaxed_in": "r²SCAN", "starting_structure": "a calculated one from the Materials Project"}, "ground_state": {"method": "r²SCAN", "program": "dft", "energy_above_hull_meV_per_atom": 26, "magnetic_order": "none"}, "notes_on_the_results": {"notes": ["Its heat of solution on Cu is −0.09 eV, counted from fcc Ir (space group Fm-3m), so dissolving it gives off heat. By these energies the host lies above a mixture of other phases, and so can't grow in equilibrium. The conditions that those would set stand in for its growth, with a chemical potential, counted from the element at 0 K, of 0.00 eV for Cu. The heat would be 0.65 eV on Sn. At saturation the heat on Cu is 0.81 eV, with chemical potentials, counted from the elements at 0 K, of −0.89 eV for Ir and 0.00 eV for Cu, in equilibrium with elemental Cu, elemental Sn and solid IrSn₂ from the Materials Project. The higher the heat at saturation, the less dissolves. The host lies 26 meV per atom above its competing phases of other formulas, and is taken as level with them for the chemical potentials, which is a convention: setting them by the host and some of those phases could move a heat by many times that much.", "With the Ir on Cu, relaxing moves the nearest atoms: 8 Cu by 0.03 Å outwards on average; 4 Sn by under 0.01 Å on average. The Ir ends 0.15 Å off the site, and as nearest neighbours has 4 Sn at 2.66 to 2.74 Å and 8 Cu at 2.68 to 2.86 Å. By the cell's stress and the host's bulk modulus, each atom of Ir would swell the crystal by 2.6 Å³, or 18% of a mean atom's volume. The Ir has next to no moment.", "On Sn the Ir would change the volume by −6.8 Å³, and has 12 Cu at 2.64 Å.", "No site between the atoms was calculated. Each cell was relaxed again after the Ir had been pushed 0.3 Å off its place, so that no symmetry could hold it. That gained no more than 0.02 eV. A lower form may still have been missed. Zero-point motion and the entropy of vibrations are left out."]}, "run_times": {"this_property": ["Choice of a supercell: 2 s on 16 vCPUs (Intel Xeon).", "r²SCAN single point, 3 runs (8 atoms, 1,296 k-points): 19 to 21 s each on 4 vCPUs (AMD EPYC), summing to 59 s.", "r²SCAN single point, 4 runs (48 atoms): from 60 s (3×3×3 k-mesh, spin-polarised) to 3.8 min (6×6×6 k-mesh) on 16 vCPUs (AMD EPYC), summing to 8.2 min.", "r²SCAN relaxation in a fixed cell, 6 runs (48 atoms, 3×3×3 k-mesh): from 34 s to 93 s (both of those: 5 steps) on 16 vCPUs (AMD EPYC), summing to 6.2 min.", "Together these used 3.9 vCPU-hours.", "Its runs, timed or not, include those on the perfect crystal, but not any shared ones behind its elements' energies and its competing phases."]}}